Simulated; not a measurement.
{"formula": "Sr3V1.5Mn0.5O7", "space_group": "I4/mmm", "property": "random alloy", "of": {"alloy": "Sr3(V1-xMnx)2O7", "x": 0.25}, "method": {"name": "r²SCAN+U (U = 1 eV on V and 1.7 eV on Mn) on a special quasirandom cell of 96 atoms, at 0 K and without the entropy of mixing; the gap is HSE06's without spin–orbit coupling, from that cell's highest filled level to its lowest empty one", "program": "The DFT code, and icet 4.0 for the arrangement", "known_error": "In our tests on 44 magnetic insulators of 3d metals, HSE06 missed the measured gap, mostly an edge of absorption, by 0.7 eV on average, and was usually too wide."}, "notes": ["The gap is that of one small arrangement, whose outermost levels may lie on a few atoms, so it can differ in a larger cell.", "In our tests two codes' mixing energies differed by up to 1.3 meV per atom, which here would be 0.04 eV in the interaction parameter.", "HSE06 can hold up the moments of an open d shell, and open a false gap in a compound that is really a metal, or make a real gap far too wide.", "r²SCAN+U can choose the wrong magnetic order for an end member, or give one to a crystal that really has none.", "The cell holds only 4 Mn atoms, so it is a rough stand-in for a random alloy.", "The distances are means over each shared site's 6 nearest atoms.", "The formation energy is relative to fcc Sr (ferromagnetic in r²SCAN, unlike the real metal; the moments lower that metal by about 8 meV per Sr atom), V's fitted energy, Mn's fitted energy and O₂'s fitted energy."], "caution": "Some of these results are doubtful; see the notes after them.", "structure": {"cell": {"a": 3.886, "c": 19.989}, "sites": [["Sr", "2a", 0, 0, 0], ["Sr", "4e", 0, 0, 0.1827], [{"V": 0.75, "Mn": 0.25}, "4e", 0, 0, 0.4029], ["O", "2b", 0, 0, 0.5], ["O", "4e", 0, 0, 0.3077], ["O", "8g", 0, 0.5, 0.0953]], "relaxed_in": "r²SCAN+U", "starting_structure": "one between the relaxed Sr3V2O7 and Sr3Mn2O7, both begun in the structure of Sr3V2O7, which is a measured one from the Crystallography Open Database"}, "values": {"band_gap_eV": 1.95, "mixing_energy_meV_per_atom": -12.8, "interaction_parameter_eV_per_shared_site": -0.41, "formation_energy_eV_per_atom": -2.912, "net_spin_moment_μB_per_atom": null, "mean_sizes_of_spin_moments_in_atomic_spheres_μB": {"V": 0.56, "Mn": 3.02}, "density_g_per_cm3": 5.27, "volume_Å3_per_atom": 12.58, "volume_above_vegards_law_percent": 0.9, "mean_nearest_neighbour_distances_Å": {"V–O": 1.92, "Mn–O": 1.98}}, "ground_state": {"method": "r²SCAN+U", "program": "dft", "energy_above_hull_meV_per_atom": 41}, "notes_on_the_results": {"notes": ["Those differ slightly, which adds to the error of any difference between the runs, and can by itself fail a check.", "Among measured and predicted phases the hull is of Sr3V2O8 (R-3m), Sr2VO4 (I4/mmm) and SrMnO2 (Pnma), and lies 54 meV per atom below the end members in this structure, from which the mixing energy is taken.", "The cell's spins were started in the antiferromagnetic order that was found for Sr3Mn2O7, with its ions' orbitals filled as in the end members. No other start was tried, so a lower state may exist, and a real alloy's spins may be disordered. The mixing energy is taken from each end member's own lowest state, which for Sr3V2O7 is antiferromagnetic.", "The cell's net moment of 0.08 μB per atom doesn't count as a value, since it depends on how this one arrangement shares the atoms between the two directions of spin.", "A U can give moments to a compound with one d electron that really has none, as it does the metal SrVO₃, and VO₂, whose ions really pair. An end member here has similarly small moments, so the alloy's values may share that doubt.", "The structure is the supercell's average, in Sr3V2O7's symmetry, and the atoms lie up to 0.23 Å from its sites. A learned potential took the relaxation's first steps, and DFT finished it."]}, "run_times": {"this_property": ["The learned potential PET-OMat, first guess at the structure, which DFT may not use, 2 runs (12 atoms): 10 to 11 s each on 4 vCPUs (AMD EPYC).", "r²SCAN+U single point, 20 runs: from 7 s (12 atoms, 243 k-points, light settings) to 2.6 min (24 atoms, 160 k-points, spin-polarised) on 4 vCPUs, summing to 13 min.", "r²SCAN+U single point, 3 runs (24 atoms, 100 k-points, spin-polarised, light settings): 7 to 10 s each on 16 vCPUs (AMD EPYC), summing to 25 s.", "r²SCAN+U search for the lowest filling of the orbitals, 6 runs (spin-polarised, light settings): from 14 s to 29 min (both of those: 24 atoms, 15 k-points) on 4 vCPUs, summing to 54 min.", "r²SCAN+U relaxation, 2 runs (spin-polarised): 48 s (12 atoms, 256 k-points, 14 steps) and 75 s (24 atoms, 64 k-points, 7 steps) on 4 vCPUs.", "r²SCAN+U relaxation, 5 runs (24 atoms, spin-polarised): from 24 s (64 k-points, 3 steps) to 91 s (128 k-points, 2 steps) on 16 vCPUs, summing to 4.8 min.", "r²SCAN+U single point, 3 runs: from 9 s (12 atoms, 243 k-points, light settings) to 56 s (24 atoms, 36 k-points, spin-polarised) on 4 vCPUs, summing to 1.9 min.", "r²SCAN+U single point (24 atoms, 100 k-points, spin-polarised, light settings): 18 s on 16 vCPUs (AMD EPYC).", "r²SCAN+U single point (96 atoms, 48 k-points, spin-polarised): 36 min on 32 vCPUs (AMD EPYC).", "r²SCAN+U single point with band energies, 2 runs (24 atoms, 189 k-points, spin-polarised): 38 s (bands at 12 k-points) and 97 s (bands at 100 k-points) on 4 vCPUs (Intel Xeon 6975P-C).", "r²SCAN+U single point, 12 runs (12 atoms, spin-polarised): from 10 s (72 k-points) to 22 s (243 k-points, light settings) on 4 vCPUs (AMD EPYC), summing to 2.8 min.", "r²SCAN+U single point, 11 runs (spin-polarised): from 10 s (24 atoms, 100 k-points, light settings) to 18 s (24 atoms, 189 k-points) on 16 vCPUs (AMD EPYC), summing to 2.3 min.", "r²SCAN+U relaxation, 3 runs (spin-polarised): from 13 s (12 atoms, 256 k-points, 6 steps) to 12 min (96 atoms, 18 k-points, 7 steps) on 16 vCPUs (AMD EPYC), summing to 13 min.", "r²SCAN+U single point with band energies, 3 runs (24 atoms, 189 k-points, spin-polarised): from 16 s (bands at 23 k-points) to 28 s (bands at 73 k-points) on 16 vCPUs (AMD EPYC), summing to 61 s.", "The learned potential PET-OMat, relaxations of the shaken end members, with the choice of their supercell (96 atoms): 62 s on 4 vCPUs (AMD EPYC).", "icet and the learned potential PET-OMat, search for a special quasirandom structure, and its relaxation to start DFT from (96 atoms): 52 s on 4 vCPUs (AMD EPYC).", "r²SCAN+U relaxation, unconverged, 2 runs (96 atoms, 18 k-points, spin-polarised): 14 min (7 steps) and 24 min (6 steps) on 16 vCPUs (AMD EPYC).", "r²SCAN+U relaxation, with its SCF unconverged, 2 runs (96 atoms, 18 k-points, spin-polarised): 39 min each on 16 vCPUs (AMD EPYC).", "r²SCAN+U relaxation, unconverged, 2 runs (96 atoms, 18 k-points, spin-polarised, 6 steps): 2.2 to 2.8 h each on 32 vCPUs (AMD EPYC).", "r²SCAN+U relaxation, unconverged, 3 runs (96 atoms, 18 k-points, spin-polarised, 6 steps): 60 to 86 min each on 16 vCPUs (AMD EPYC), summing to 3.7 h.", "r²SCAN+U single point with band energies, 2 runs (96 atoms, 48 k-points, spin-polarised): 64 min (bands at 108 k-points) and 67 min (bands at 67 k-points) on 32 vCPUs.", "HSE06 single point with band energies (96 atoms, 8 k-points, bands at 3 k-points, spin-polarised): 9.4 min on 32 vCPUs (AMD EPYC).", "Together these used 356 vCPU-hours.", "Its runs, timed or not, include those on its pure end members."]}}